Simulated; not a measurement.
{"formula": "TlFe2PdCl8", "space_group": "C2/m", "property": "relaxed structure and formation energy", "method": {"name": "r²SCAN+U+rVV10 (U = 2.5 eV on Fe)", "program": "our DFT code", "known_error": "On oxides and halides with a U in our tests, it missed measured formation enthalpies by 0.03 eV per atom and volumes by 2% on average. Its competing phases and elements may have used any of our builds. Put on one zero, their energies agreed within 0.13 meV per atom in nine of ten, but about one magnetic run in fifty ended in another state."}, "notes": ["A learned potential took the relaxation's first steps, and DFT finished it. No distortion of lower symmetry was looked for, except any that an order of spins or orbitals brings, so the crystal may be unstable against one.", "The values with spin–orbit coupling rest on a further run, with no atom moved and the spins started along c. All the others leave it out. In our tests on six compounds, our DFT code and VASP differed by 0.01 eV per atom on average in the coupling's effect on the formation energy.", "The hull is built from a list of measured and predicted phases of these elements, in the same method. Most of those were relaxed by a learned potential and then loosely by DFT, which in a few left the potential's cell as it was.", "The energies of the metals with a U, and of O₂, F₂ and Cl₂, each have a shift that is fitted to measured formation enthalpies.", "A label such as Cl1 counts that element's sites, in the structure's order.", "Our list of phases has no other structure of this formula, so none was compared.", "Its gap is called direct or indirect in the zone of the magnetic cell, which is twice as large as the crystal's primitive cell and folds its bands.", "r²SCAN+U+rVV10 can choose the wrong magnetic order, or give one to a crystal that really has none."], "caution": "Some of these results are doubtful; see the notes after them.", "values": {"formation_energy_eV_per_atom": -0.924, "energy_above_hull_meV_per_atom": 104, "band_gap_eV": 0.83, "gap_is_direct": false, "least_direct_gap_eV": 0.86, "density_g_per_cm3": 3.72, "volume_Å3_per_atom": 26.27, "magnetic_order": "antiferromagnetic", "kind_of_order_is_decided_in_this_method": true, "net_moment_μB_per_formula_unit": 0.0, "formation_energy_with_spin_orbit_eV_per_atom": -0.907, "band_gap_with_spin_orbit_eV": 0.81, "dimensions_of_bonding": 2, "is_polar": false, "nearest_neighbours_Å": {"Fe–Cl": 2.18, "Pd–Cl": 2.42, "Tl–Cl": 3.15}, "neighbours": {"Tl": "10 Cl (2 at 3.15, 4 at 3.35 and 4 at 3.72 Å)", "Fe": "4 Cl (1 at 2.18, 1 at 2.19 and 2 at 2.25 Å) [FeCl₄ tetrahedron, angles 98 to 114°]", "Pd": "4 Cl at 2.42 Å [PdCl₄ square, angles 85 to 95°]", "Cl1": "1 Fe at 2.19 Å and 1 Tl at 3.15 Å (Fe–Cl–Tl 138°)", "Cl2": "1 Fe at 2.18 Å and 2 Tl at 3.72 Å", "Cl3": "1 Fe at 2.25 Å, 1 Pd at 2.42 Å (Fe–Cl–Pd 121°) and 1 Tl at 3.35 Å"}, "lowest_mixture_of_other_formulas": [{"formula": "FeCl2", "space_group": "C2/m", "share_of_atoms": 0.5, "formation_energy_eV_per_atom": -1.217, "structure_is_from": "the Materials Project"}, {"formula": "Tl2PdCl6", "space_group": "Fm-3m", "share_of_atoms": 0.375, "formation_energy_eV_per_atom": -0.908, "structure_is_by_analogy": true}, {"formula": "PdCl2", "space_group": "P2_1/c", "share_of_atoms": 0.125, "formation_energy_eV_per_atom": -0.637, "structure_is_from": "the Materials Project"}], "energy_above_that_mixture_meV_per_atom": 104}, "structure": {"cell": {"a": 12.613, "b": 6.67, "c": 8.045, "beta": 111.33}, "sites": [["Tl", "2a", 0, 0, 0], ["Fe", "4i", 0.1933, 0, 0.6635], ["Pd", "2d", 0, 0.5, 0.5], ["Cl", "4i", 0.1867, 0, 0.3874], ["Cl", "4i", 0.3693, 0, 0.8512], ["Cl", "8j", 0.0969, 0.2548, 0.7253]], "relaxed_in": "r²SCAN+U+rVV10 (U = 2.5 eV on Fe)", "before_relaxation": {"source": "a calculated one from the Alexandria database", "space_group": "C2/m", "cell": {"a": 13.672, "b": 6.753, "c": 8.484, "beta": 115.27}, "sites": [["Tl", "2a", 0, 0, 0], ["Fe", "4i", 0.1891, 0, 0.6608], ["Pd", "2d", 0, 0.5, 0.5], ["Cl", "4i", 0.1763, 0, 0.3935], ["Cl", "4i", 0.3574, 0, 0.8556], ["Cl", "8j", 0.1013, 0.2565, 0.7128]]}}, "notes_on_the_results": {"notes": ["Through its 10 Cl, Tl shares edges with 2 Tl and 2 Fe, and corners with 6 Fe and 4 Pd. Through its 4 Cl, Fe shares an edge with 1 Tl, and corners with 3 Tl and 2 Pd. Through its 4 Cl, Pd shares corners with 4 Tl and 4 Fe.", "The strongest bonds, judged by their lengths, form layers, and the shortest contact between those is Cl–Cl at 3.30 Å.", "The formation energy is relative to hcp Tl, Fe's fitted energy, fcc Pd (ferromagnetic in r²SCAN+rVV10, unlike the real metal; the moments lower that metal by about 10 meV per Pd atom) and Cl₂'s fitted energy.", "Occupations of the d shells' natural orbitals, out of 1 for each spin, with U = 2.5 eV on Fe: Fe, majority 1.00 × 3, 0.99 × 2 and minority 0.27 × 2, 0.21, 0.14, 0.13.", "The crystal has moments on Pd, which has no U, and in our tests on such compounds the gap in r²SCAN+U+rVV10 was typically a third of HSE06's."]}, "run_times": {"relaxation_and_ground_state": ["The learned potential PET-OMat, first guess at the structure, which DFT may not use (12 atoms): 9 s on 4 vCPUs (AMD EPYC).", "Our DFT code, r²SCAN+U+rVV10 single point (12 atoms, 30 k-points, spin-polarised): 2.0 min on 4 vCPUs (Intel Xeon).", "Our DFT code, r²SCAN+U+rVV10 single point, 4 runs (12 atoms, spin-polarised, light settings): from 23 s (60 k-points) to 28 s (96 k-points) on 16 vCPUs (Intel Xeon), summing to 1.7 min.", "Our DFT code, r²SCAN+U+rVV10 relaxation, 5 runs (spin-polarised): from 17 s (12 atoms, 60 k-points, 2 steps) to 70 s (24 atoms, 72 k-points, 4 steps) on 16 vCPUs (Intel Xeon), summing to 3.0 min.", "Our DFT code, r²SCAN+U+rVV10 single point, 29 runs (spin-polarised): from 9 s (12 atoms, 60 k-points, light settings) to 49 s (24 atoms, 36 k-points, light settings) on 16 vCPUs (Intel Xeon), summing to 11 min.", "Our DFT code, r²SCAN+U+rVV10 single point, 2 runs (12 atoms): 23 s (30 k-points, spin-polarised) and 25 s (60 k-points, light settings) on 4 vCPUs (Intel Xeon).", "Our DFT code, r²SCAN+U+rVV10 single point with band energies, 3 runs (24 atoms, spin-polarised): from 21 s (24 k-points, bands at 12 k-points) to 80 s (72 k-points, bands at 78 k-points) on 16 vCPUs (Intel Xeon), summing to 2.5 min.", "Our DFT code, r²SCAN+U+rVV10+SOC single point with band energies (24 atoms, 24 k-points, bands at 12 k-points): 2.0 min on 16 vCPUs (Intel Xeon).", "Together these used 5.5 vCPU-hours."]}}